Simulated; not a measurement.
{"formula": "LaCuHf2N4", "space_group": "Cmcm", "property": "point defect", "of": {"defect": "Mg on Cu's site"}, "method": {"name": "r²SCAN supercell at one k-point, searched from several starting structures in PBEsol, relaxed in VASP, given its energies by single points in our DFT code, corrected for its size, and set against HSE06's band edges", "program": "VASP 6.6.1 for the supercells' structures, with our DFT code for their energies, our DFT code for the band edges and the permittivity, and pydefect 0.10.1 for the correction", "known_error": "Twenty donors' levels were 0.15 eV from measured ones on average, but the seven deeper than 0.1 eV were 0.4 off and the worst 1.4; formation energies were 0.5 eV off for Schottky and Frenkel pairs, nearly all in halides, and a like calculation of neutral oxygen vacancies was 0.8 eV off. All those tests but the oxygen vacancies' had VASP's energies for the supercells, and not our DFT code's. The cells weren't relaxed again in our DFT code, which would usually change the energies only slightly."}, "notes": ["Only the nearest neighbours are listed, so longer bonds may be left out."], "caution": "Some of these results are doubtful; see the notes after them.", "values": {"host_band_gap_eV": 1.01, "stable_charges": [1, 0], "further_charges_may_be_stable": true, "transition_levels": [{"charges": "+1/0", "above_valence_band_eV": 1.0, "below_conduction_band_eV": 0.0, "kind": "shallow donor"}], "formation_energy_with_fermi_level_at_valence_band_top_eV": {"+1": 0.01, "0": 1.01}, "formation_energy_with_fermi_level_in_mid_gap_eV": 0.52, "growth_for_these_energies": {"chemical_potentials_from_elements_at_0_K_eV": {"Mg": -2.01, "Cu": 0.0}, "in_equilibrium_with": ["the phases into which the crystal would decompose, in its place", "elemental Cu", "solid LaN₂ from OQMD", "solid LaHf₃N₅ from our own calculations", "solid LaN from our own calculations", "solid MgHfN₂ (structure by analogy)"]}}, "structure": {"cell": {"a": 3.302, "b": 10.955, "c": 11.208}, "sites": [["La", "4c", 0, 0.1028, 0.25], ["Cu", "4c", 0, 0.8375, 0.25], ["Hf", "8f", 0, 0.3657, 0.0556], ["N", "4a", 0, 0, 0], ["N", "4c", 0, 0.4417, 0.25], ["N", "8f", 0, 0.2634, 0.6051]], "relaxed_in": "r²SCAN", "starting_structure": "a calculated one from the Alexandria database"}, "ground_state": {"method": "r²SCAN", "program": "our DFT code", "energy_above_hull_meV_per_atom": 38, "magnetic_order": "none"}, "notes_on_the_results": {"notes": ["Charges from +1 to −1 were calculated, in a supercell of 80 atoms whose images lie 9.9 Å apart. There, at one mean-value k-point, away from Γ, VASP relaxed ten defect structures with PBEsol, and then, with r²SCAN, the best at each charge that the defect held. A relaxation stops, often at its first step in the second functional, once it is predicted to gain under 4 meV more in the first or 8 meV in the second, and that gain is counted. One that runs out of steps may have up to 50 meV left. The size correction (after Kumagai and Oba) uses a static permittivity of 37 to 90 by axis, from our DFT code's perturbation theory with r²SCAN. That functional gives this crystal a direct gap of only 0.50 eV, so the permittivity is a rough one, from a coarse k-mesh that avoids the points of high symmetry.", "Aligned by the mean electrostatic potential, HSE06's valence-band top lies 0.56 eV below r²SCAN's, and its conduction-band bottom level with r²SCAN's, whose gap is 0.45 eV with the supercell's settings. These values leave out spin–orbit coupling, which hardly changes the ground state's gap. Unless it is said below, a deep level stays put while those edges move, so its depth changes by that edge's shift.", "The formation energies and levels are from single points in our DFT code with r²SCAN, at the same k-point, on the structures that VASP relaxed: the perfect cell's and the defect's at a charge of +1. The elements' energies are our DFT code's too, as the chemical potentials are. The structures, the spins, the orbitals that decide which states count and the band masses are VASP's. So are r²SCAN's own gap and band edges above.", "The level (+1/0) is shallow: no deeper state of its electron was found by a search that began in PBEsol, and a hydrogen-like model with a calculated band mass of 0.78 free-electron masses binds it by under 0.01 eV.", "At a charge of +1, it has 4 N at 1.96 Å, where Cu had 4 N at 1.96 to 2.01 Å.", "By these energies the crystal can't form from N₂ at 1000 K and 1 bar (−1.03 eV for N), so, of the growths that its competing phases allow, the one that needs the least of that gas is taken, whether or not it is the best. These energies put the crystal 38 meV per atom above its competing phases of other formulas, so it is taken as level with them, which narrows the chemical potentials' range or fixes them.", "At a charge of −1 the extra electrons spread widely from each of the search's usual starting structures that settled in PBEsol, whose conduction band lies too low. So four distorted starting structures were relaxed again at a k-point where that band lies 0.35 eV higher. None gave a settled structure with those electrons localised in the gap. A DX centre isn't ruled out.", "The remaining notes are on the crystal's structure and ground state.", "In r²SCAN, a gap as narrow as this crystal's is often half the real one, or less."]}, "run_times": {"this_property": ["Our DFT code, r²SCAN single point (16 atoms, 48 k-points): 12 s on 4 vCPUs (AMD EPYC).", "Our DFT code, HSE06 single point with band energies (16 atoms, 96 k-points, bands at 2 k-points): 3.9 min on 16 vCPUs (AMD EPYC).", "Our DFT code, r²SCAN single point with band energies (16 atoms, 96 k-points, bands at 4 k-points): 17 s on 4 vCPUs (AMD EPYC).", "Our DFT code, r²SCAN DFPT permittivity and Born charges with their ground state (16 atoms, 40 k-points): 3.6 min on 16 vCPUs (AMD EPYC).", "Our DFT code, r²SCAN DFPT Γ-point phonons with their ground state (16 atoms, 40 k-points): 23 min on 16 vCPUs (AMD EPYC).", "pydefect, finite-size charge corrections, 9 runs: 2 s each on 4 vCPUs (Intel Xeon), summing to 18 s.", "Our DFT code, r²SCAN single point, 2 runs (80 atoms, 1 k-point): 78 s and 2.0 min (charged cell) on 4 vCPUs (Intel Xeon).", "Its runs, timed or not, include those on the perfect crystal, and any on an element, but not those behind its hull of competing phases."]}}